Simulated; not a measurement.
{"formula": "SrRuO3", "space_group": "Cmmm", "property": "relaxed structure and formation energy", "method": {"name": "r²SCAN", "program": "dft", "known_error": "On oxides and halides in our tests, it missed measured formation enthalpies by 0.07 eV per atom and volumes by 1% on average. Its competing phases and elements may have used any of our builds. Put on one zero, their energies agreed within 0.13 meV per atom in nine of ten, but about one magnetic run in fifty ended in another state."}, "notes": ["A learned potential took the relaxation's first steps, and DFT finished it. No distortion of lower symmetry was looked for, except any that an order of spins or orbitals brings, so the crystal may be unstable against one.", "The hull is built from a list of measured and predicted phases of these elements, in the same method. Most of those were relaxed by a learned potential and then loosely by DFT, which in a few left the potential's cell as it was.", "In our tests the cohesive energies of 22 transition metals missed by 0.4 eV per atom on average, and a compound carries its elements' errors in proportion.", "The states at the Fermi level are averaged over about 0.1 eV.", "A label such as O1 counts that element's sites, in the structure's order.", "The formation energy is relative to fcc Sr (ferromagnetic in r²SCAN, unlike the real metal; the moments lower that metal by about 8 meV per Sr atom), hcp Ru and O₂ molecules.", "Without a U, r²SCAN can turn an insulating oxide or halide with moments into a metal.", "The calculation leaves out spin–orbit coupling, which is strong on Ru, and can change or remove the moments, and with them the order and any gap.", "r²SCAN can give a metal moments that are too large, or that the real one lacks, and can choose the wrong order."], "structure": {"cell": {"a": 5.561, "b": 11.157, "c": 3.88}, "sites": [["Sr", "4i", 0, 0.1479, 0], ["Ru", "4j", 0, 0.3881, 0.5], ["O", "4f", 0.25, 0.25, 0.5], ["O", "4h", 0.2266, 0, 0.5], ["O", "4i", 0, 0.3728, 0]], "relaxed_in": "r²SCAN", "before_relaxation": {"source": "a calculated one from the Alexandria database", "space_group": "Cmmm", "cell": {"a": 5.645, "b": 11.351, "c": 3.899}, "sites": [["Sr", "4i", 0, 0.1496, 0], ["Ru", "4j", 0, 0.3886, 0.5], ["O", "4f", 0.25, 0.25, 0.5], ["O", "4h", 0.2267, 0, 0.5], ["O", "4i", 0, 0.372, 0]]}}, "values": {"formation_energy_eV_per_atom": -1.956, "energy_above_hull_meV_per_atom": 96, "cohesive_energy_eV_per_atom": 5.28, "band_gap_eV": 0.0, "states_at_fermi_level_per_eV_per_atom": 0.27, "unenhanced_sommerfeld_coefficient_mJ_per_K2_per_mol_of_atoms": 0.64, "density_g_per_cm3": 6.53, "volume_Å3_per_atom": 12.04, "magnetic_order": "antiferromagnetic", "kind_of_order_is_decided_in_this_method": true, "net_moment_μB_per_formula_unit": 0.0, "dimensions_of_bonding": 3, "is_polar": false, "nearest_neighbours_Å": {"Ru–O": 1.95, "Sr–O": 2.51}, "neighbours": {"Sr": "11 O at 2.51 to 2.84 Å", "Ru": "6 O (2 at 1.95, 2 at 1.97 and 2 at 2.07 Å) and 1 Ru at 2.50 Å [RuO₆ octahedron, angles 84 to 101°]", "O1": "2 Ru at 2.07 Å (180° apart) and 4 Sr at 2.64 Å", "O2": "2 Ru at 1.97 Å (79° apart) and 4 Sr at 2.84 Å", "O3": "2 Ru at 1.95 Å (170° apart) and 3 Sr (1 at 2.51 and 2 at 2.79 Å)"}, "shortest_distances_of_other_pairs_Å": {"Sr–Sr": 3.3, "Sr–Ru": 3.31}, "lowest_mixture_of_other_formulas": [{"formula": "Sr4Ru3O10", "space_group": "Cmce", "share_of_atoms": 0.85, "formation_energy_eV_per_atom": -2.18, "structure_is_from": "the Materials Project"}, {"formula": "RuO2", "space_group": "P4_2/mnm", "share_of_atoms": 0.15, "formation_energy_eV_per_atom": -1.193, "structure_is_from": "the Materials Project"}], "energy_above_that_mixture_meV_per_atom": 76}, "measured": ["Measured on SrRuO3 (Pnma): Sommerfeld coefficient 6.6 mJ/(K²·mol of atoms).", "Measured on SrRuO3 (Pnma): band gap 0 eV (a metal, no gap).", "Measured on SrRuO3 (phase not stated): band gap 0 eV (metallic, no gap).", "Measured on SrRuO3 (orthorhombic perovskite, Pnma): density 6518 kg/m³.", "Measured on SrRuO3 (orthorhombic, Pnma): density 6.484 g/cm³.", "Measured on SrRuO3 (orthorhombic perovskite, Pnma): saturation moment per atom 0.28 μB.", "Measured on SrRuO3 (GdFeO3-type orthorhombic perovskite, Pnma): saturation moment per atom 0.32 μB (approximate).", "Measured on SrRuO3 (orthorhombic distorted perovskite (GdFeO3 type), Pnma): saturation moment per atom 0.28 μB (high-field magnetization).", "Measured on SrRuO3 (Pnma): volume 12.08 Å³/atom (diffraction)."], "notes_on_the_results": {"notes": ["Through its 11 O, Sr shares faces with 5 Sr and 6 Ru, edges with 2 Sr, and corners with 6 Sr and 4 Ru. Through its 6 O, Ru shares faces with 6 Sr, an edge with 1 Ru, and corners with 4 Sr and 4 Ru (Ru–O–Ru 170 to 180°).", "The crystal lies 96 meV per atom above another structure of this formula, one from the Materials Project in space group Pnma. That structure has a formation energy of −2.052 eV per atom and 12.1 Å³ per atom, and is listed with 20 atoms in its primitive cell. On its own mesh of k-points, that structure's gap is zero in r²SCAN (a full calculation may find another magnetic order, and a gap that differs by about 1 eV). The Materials Project or the COD lists a sample in that space group.", "Its electrons could fill whole bands, but these overlap the next by at least 1.12 eV."]}, "run_times": {"relaxation_and_ground_state": ["The learned potential PET-MAD, first guess at the structure, which DFT may not use (10 atoms): 9 s on 4 vCPUs (AMD EPYC).", "r²SCAN single point, 7 runs (10 atoms): from 7 s (240 k-points, light settings) to 22 s (288 k-points, spin-polarised, light settings) on 4 vCPUs (AMD EPYC), summing to 1.9 min.", "r²SCAN single point, 12 runs (spin-polarised): from 8 s to 22 s (both of those: 20 atoms, 120 k-points, light settings) on 16 vCPUs (AMD EPYC), summing to 2.5 min.", "r²SCAN relaxation, 5 runs: from 9 s (10 atoms, 320 k-points, 6 steps) to 24 s (10 atoms, 864 k-points, spin-polarised, 5 steps) on 16 vCPUs (AMD EPYC), summing to 92 s.", "r²SCAN single point with band energies (20 atoms, 378 k-points, bands at 183 k-points, spin-polarised): 45 s on 16 vCPUs (AMD EPYC).", "Together these used 85 vCPU-minutes."]}}